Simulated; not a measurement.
{"formula": "Er5Co2Te2", "space_group": "Cmcm", "property": "magnetic moments under pressure", "method": {"name": "r²SCAN, from cells of slightly less and more volume with the shape and atoms relaxed, at 0 K", "program": "our DFT code", "known_error": "In our tests of r²SCAN on three strongly magnetic metals, the net moment's fall with pressure was within 12% of the measured one in two of them, but three times too small in YFe₂, and in 29 crystals whose d ln m/d ln V was 1 or more, another meta-GGA found no magnetic order in half, and typically differed by a factor of two in the rest; none of those tests used our PAW files with 4f in the core."}, "notes": ["The values leave out spin–orbit coupling.", "The remaining notes are on the crystal's structure and ground state.", "Er is calculated as trivalent, with its 4f electrons held in the core, so their moment and levels are left out. Its PAW file is pslibrary's, regenerated with an added f projector that was set by agreement with VASP.", "r²SCAN can give a metal moments that are too large, or that the real one lacks, and can choose the wrong order."], "caution": "Some of these results are doubtful; see the notes after them.", "structure": {"cell": {"a": 3.887, "b": 15.012, "c": 14.832}, "sites": [["Er", "4c", 0, 0.1055, 0.25], ["Er", "8f", 0, 0.2418, 0.6317], ["Er", "8f", 0, 0.4627, 0.1254], ["Co", "4c", 0, 0.3238, 0.25], ["Co", "4c", 0, 0.9132, 0.25], ["Te", "8f", 0, 0.119, 0.0381]], "relaxed_in": "r²SCAN", "starting_structure": "a calculated one from the Materials Project"}, "values": {"log_moment_slope_with_log_volume": 2.17, "hydrostatic_bulk_modulus_GPa": 65.3}, "ground_state": {"method": "r²SCAN", "program": "our DFT code", "energy_above_hull_meV_per_atom": 0, "magnetic_order_without_4f_moments": "ferrimagnetic", "kind_of_order_is_decided_in_this_method": false}, "notes_on_the_results": {"notes": ["With 2% less and more volume (steps of 0.02 in ln V), and the shape and atoms relaxed, in the same magnetic order, the pressure changes by +1.36 and −1.25 GPa, which is a bulk modulus of 65.3 GPa. Each 1% of volume changes a by 0.33%, b by 0.37% and c by 0.29%.", "The integral of the spin density's size, which is 0.44 μB per atom, changes by −4.75% when squeezed and by +3.94% when stretched, so d ln m/d ln V is 2.17. The net moment changes by +0.007 and +0.001 μB per formula unit.", "Its elastic constants didn't settle whether the structure is mechanically stable, and these results are for it with its symmetry kept.", "The remaining notes are on the crystal's structure and ground state.", "The magnetic order is undecided, since the lowest states are too close to rank with confidence.", "A further run with spin–orbit coupling ended with markedly other moments than the ground state's, which may or may not be the coupling's doing."]}, "run_times": {"this_property": ["Our DFT code, r²SCAN relaxation in a fixed cell, 8 runs (18 atoms, 240 k-points, spin-polarised): from 98 s (2 steps) to 4.0 min (5 steps) on 16 vCPUs (AMD EPYC), summing to 21 min."]}}